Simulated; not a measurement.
{"formula": "CaBr2", "space_group": "P4_2/mnm", "property": "phonon spectrum", "method": {"name": "harmonic phonons by finite displacements in r²SCAN+rVV10", "program": "Our DFT code for the forces and phonopy 4.13 for the interpolation, with our own scripts for the force constants and sums", "known_error": "In our tests of r²SCAN, 11 of 136 crystals with a measured structure had an imaginary mode, and in 7 crystals whose lowest mode was at 20i to 73i cm⁻¹, VASP's lay within 9 cm⁻¹ of it."}, "notes": ["The force constants are from frozen waves at 16 distinct wavevectors, on a superlattice that is at least 25 Å across.", "The LO–TO splitting is from Born charges and ε∞ found by perturbation theory in our DFT code with r²SCAN.", "The optical frequencies at Γ are without the shift of the longitudinal modes.", "The zone's boundary is listed only where a wave doubles the cell.", "The dispersion's lines are in the reciprocal axes of the conventional cell, and run from Γ up to the wave that doubles the primitive cell. A point with * is interpolated, which is least sure for the lowest branches, and can make a real mode imaginary. At ζ = 0 the longitudinal modes have their shift for that direction.", "A negative frequency is an imaginary one.", "The remaining notes are on the crystal's structure and ground state.", "A measured crystal that otherwise matches it is reported with a distortion to a lower symmetry, which the calculated one lacks.", "A real form can lie above another if it is made at high pressure or temperature. DFT can also misrank two forms, as r²SCAN puts rutile above anatase, and hcp Co above bcc.", "The gap of a halide in r²SCAN+rVV10 is typically 25 to 35% too narrow, by our tests."], "caution": "Some of these results are doubtful; see the notes after them.", "structure": {"cell": {"a": 6.761, "c": 4.334}, "sites": [["Ca", "2a", 0, 0, 0], ["Br", "4f", 0.3013, 0.3013, 0]], "relaxed_in": "r²SCAN+rVV10", "starting_structure": "a calculated one from the Materials Project"}, "values": {"has_imaginary_modes": true, "most_imaginary_frequency_cm-1": -21, "most_imaginary_at": "Γ", "highest_frequency_cm-1": 263, "optical_frequencies_at_gamma_cm-1": [-21, 54, 55, 55, 63, 101, 101, 136, 162, 190, 190, 191, 191, 212, 212], "highest_longitudinal_frequency_at_gamma_cm-1": 263, "frequencies_at_zone_boundary_cm-1": {"A": [19, 19, 41, 41, 65, 65, 98, 98, 107, 107, 134, 134, 172, 172, 192, 192, 229, 229], "X": [26, 26, 39, 39, 54, 54, 93, 93, 101, 101, 114, 114, 191, 191, 197, 197, 239, 239], "M": [31, 31, 40, 40, 43, 43, 53, 53, 101, 101, 156, 156, 190, 190, 191, 191, 217, 217], "R": [37, 37, 43, 43, 55, 55, 79, 79, 110, 110, 136, 136, 172, 172, 196, 196, 232, 232], "Z": [40, 40, 42, 42, 58, 58, 95, 95, 116, 116, 128, 128, 172, 172, 189, 189, 232, 232]}, "dispersion_cm-1": {"(ζ, 0, 0)": {"ζ = 0": [-21, 0, 0, 0, 54, 55, 63, 64, 101, 101, 136, 162, 190, 191, 191, 210, 212, 255], "ζ = 1/8*": [-19, 11, 17, 21, 53, 57, 62, 66, 101, 101, 134, 156, 191, 191, 191, 208, 215, 254], "ζ = 1/4*": [-9, 21, 28, 38, 50, 60, 67, 72, 100, 101, 128, 142, 191, 191, 193, 205, 222, 250], "ζ = 3/8*": [17, 30, 31, 45, 49, 58, 82, 84, 101, 101, 119, 126, 191, 191, 194, 201, 231, 245], "ζ = 1/2": [26, 26, 39, 39, 54, 54, 93, 93, 101, 101, 114, 114, 191, 191, 197, 197, 239, 239]}, "(ζ, ζ, 0)": {"ζ = 0": [-21, 0, 0, 0, 54, 55, 63, 64, 101, 101, 136, 162, 190, 191, 191, 210, 212, 255], "ζ = 1/8*": [-17, 14, 15, 33, 52, 54, 62, 72, 101, 101, 131, 154, 190, 191, 191, 213, 213, 252], "ζ = 1/4": [8, 27, 28, 44, 47, 51, 59, 93, 101, 101, 113, 150, 190, 191, 191, 212, 214, 241], "ζ = 3/8*": [24, 37, 38, 42, 42, 47, 56, 66, 101, 101, 138, 153, 190, 191, 191, 201, 216, 225], "ζ = 1/2": [31, 31, 40, 40, 43, 43, 53, 53, 101, 101, 156, 156, 190, 190, 191, 191, 217, 217]}, "(0, 0, ζ)": {"ζ = 0": [-21, 0, 0, 0, 54, 55, 55, 63, 101, 101, 136, 162, 190, 190, 191, 212, 212, 263], "ζ = 1/8*": [-16, 17, 17, 36, 52, 52, 61, 66, 103, 103, 135, 159, 190, 190, 195, 205, 205, 260], "ζ = 1/4": [15, 34, 34, 47, 47, 58, 70, 90, 105, 105, 133, 151, 186, 186, 192, 192, 205, 254], "ζ = 3/8*": [31, 42, 42, 50, 50, 51, 98, 101, 101, 110, 131, 140, 176, 176, 189, 189, 217, 245], "ζ = 1/2": [40, 40, 42, 42, 58, 58, 95, 95, 116, 116, 128, 128, 172, 172, 189, 189, 232, 232]}}, "density_of_states": {"bin_width_cm-1": 20, "percent_of_modes": [1, 12, 19, 7, 6, 13, 7, 3, 4, 17, 4, 6, 2, 0], "percent_imaginary": 0.4}, "mean_frequency_cm-1": null, "zero_point_energy_meV_per_atom": null, "vibrational_entropy_J_per_K_mol_atoms": null, "isochoric_heat_capacity_J_per_K_mol_atoms": null}, "ground_state": {"method": "r²SCAN+rVV10", "program": "our DFT code", "energy_above_hull_meV_per_atom": 12, "magnetic_order": "none"}, "notes_on_the_results": {"notes": ["There are imaginary modes at 1 of the 16 wavevectors that were calculated. The lowest calculated mode is 21i cm⁻¹ at Γ. It has 100% of its kinetic energy on Br, and moves the atoms mostly perpendicular to c. Br moves furthest. So the crystal would probably distort at 0 K, unless zero-point motion prevents it. Heat can make such a structure stable, which harmonic phonons can't show.", "The sums over the modes don't count as values, since they need every mode to be real. With every imaginary mode, which is 0.4% of all, taken as a real one of the same size, the sums over the zone give a mean frequency of 117 cm⁻¹, a zero-point energy of 21.8 meV per atom, and at 298 K an entropy of 45.1 and a heat capacity of 24.1 J/(K·mol of atoms). The lowest gap in the spectrum runs from 162 to 172 cm⁻¹.", "The remaining notes are on the crystal's structure and ground state.", "The crystal lies 12 meV per atom above another structure of this formula, one from Alexandria in space group R-3m.", "Another structure of this formula, a measured one (COD 4031227) in space group Pnnm, lies 6 meV per atom below the crystal."]}, "run_times": {"this_property": ["Our DFT code, r²SCAN+rVV10 single point, 17 runs: from 7 s (6 atoms, 64 k-points) to 22 s (12 atoms, 32 k-points) on 4 vCPUs (AMD EPYC), summing to 4.0 min.", "Our DFT code, r²SCAN+rVV10 single point, 39 runs: from 6 s (24 atoms, 16 k-points) to 27 s (48 atoms, 8 k-points) on 16 vCPUs (AMD EPYC), summing to 10 min.", "Our DFT code, r²SCAN DFPT permittivity and Born charges with their ground state (6 atoms, 48 k-points, further k-points of its own for the field's response): 13 s on 4 vCPUs (AMD EPYC).", "phonopy, phonon spectrum and thermal properties from given force constants (6 atoms): 1 s on 4 vCPUs (Intel Xeon).", "phonopy, phonon density of states from given force constants (6 atoms): 2 s on 4 vCPUs (Intel Xeon).", "phonopy, phonon dispersion from given force constants (6 atoms): 1 s on 4 vCPUs (Intel Xeon).", "Together these used 3.1 vCPU-hours."]}}